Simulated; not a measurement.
{"what": "the S 2p, Si 2p and O 1s XPS lines at a defect", "defect": "a dangling bond on Si, backed by two Ge and one Si", "passivant": "S", "place": "0.6 Å into the Si₀.₇₅Ge₀.₂₅ from interface 4, the lower (001) face of Si₀.₇₅Ge₀.₂₅ under SiO₂", "stack": "HfO₂/SiO₂ on Si₀.₇₅Ge₀.₂₅(001)", "series": ["XPS lines: S on the dangling bonds in a stack of HfO₂/SiO₂ on Si₀.₇₅Ge₀.₂₅(001)"], "model": "The clean cell has 289 atoms and is 10.9 × 10.9 Å in the plane. It repeats 16 Å of Si₀.₇₅Ge₀.₂₅, 6 Å of amorphous SiO₂, 10 Å of amorphous HfO₂ and 6 Å of amorphous SiO₂, with no vacuum. The cell is a periodic stack of 16 Å of Si₀.₇₅Ge₀.₂₅(001), at Si's r²SCAN lattice in the plane, and 10 Å of amorphous HfO₂, of about 9.5 g/cm³, with 6 Å of amorphous SiO₂ between them on each side. The alloy is ordered, and its outermost plane on each face is all Si. The channel's two faces have 24 Si–O and 4 Si–H bonds, and 2 Si–Si between their own atoms. The film has just enough oxygen to close every shell. The learned potentials NEP89 and PET-MAD melted the film and cooled it over about 160 ps, with restraints that kept the faces' chosen bonds, the layers and a small dipole, and kept it from crystallising. It was chosen from several such quenches for a clean gap and a weak field in the channel, in r²SCAN, as HfO₂/SiO₂ on Si(001), whose elements were then changed. r²SCAN made and undid 12 defects in it, to let it settle, and relaxed its atoms and its period. A real interface has many local structures, and this is only one model.", "method": "XPS binding energies by ΔSCF in VASP 6.6.1, with plane waves to 420 eV and PAW potentials, in the screened hybrid HSE06, the meta-GGA r²SCAN and the GGA PBEsol, each self-consistent. A binding energy is the total energy with one core electron taken from one atom, less the ground state's, with the atoms held. The valence electrons relax about the hole. The hole is spherical and has no spin, and the other core electrons are frozen, so there are no multiplets, spin–orbit splittings, satellites or widths. The structures were relaxed beforehand in our DFT code's HSE06. The runs have the one k-point (¼, ¼, ¼). The electron leaves the cell, and the hole's periodic images are removed by this study's own solution of Komsa and Pasquarello's model, with the layers' calculated optical permittivities. That leaves a lone hole at its nearest interface, with the thick layer on each side going on for ever, and with any layer of under 8.5 Å between them as it is. No layer has free carriers. The defect has the lowest form that a search found near its site, from starts that were built by rule or proposed by learned potentials. It's named as it was built, and its bonds show what it became. Only a few of the added and near atoms have a hole. Most near ones were picked for a bond to an added atom or for the largest change of their potential in our DFT code, so they aren't typical. Each charge has the spin that a search for lower electronic states found in our DFT code, and keeps it with the hole. Of the charges that stayed at the defect, those given are up to three that HSE06 has lowest as the Fermi level crosses the gap of Si₀.₇₅Ge₀.₂₅, with the one at its top, and the neutral one of a bare O vacancy. None under −4 was tried, and those over +4 only for some impurities and added protons. The defect's own images are removed by that model too, with static permittivities, and its cell is lined up with the clean stack at the far atoms. The PAW files are Ge_d_GW, H, Hf_sv_GW, O, S_GW and Si_GW. VASP's warning from BRMIX comes once, as a charged cell's run starts from neutral atoms' densities, and is harmless there. Where mixing didn't settle, a run went on by direct minimisation, and any error from FEXCP is that first try's.", "known_errors": "Against measurements, this study's HSE06 values (r²SCAN's at metals) were off on average by 0.32 eV (28.4%) in 55 shifts of atoms at interfaces or defects (with the right sign in 50 of the 51 of 0.3 eV or more), 0.33 eV (12.1%) in 16 shifts between layers (with the right sign in 16 of the 16 of 0.3 eV or more) and 0.42 eV (42% of a typical shift of 1 eV) in 38 lines counted from another element's or from a metal's Fermi level. Our marks are 25% with nine right signs in ten for each of the first two groups, and 0.5 eV for the third. By those, the first misses. Without GeO₂'s values, whose miss led us to change Ge's PAW file, the first group was 0.29 eV (26.6%) off, and the first misses. 49 more measured values have no calculated one. A measured peak's assignment to a bonding is itself often inferred, and some were measured on another shell, as Ga's and Ge's 3d. Of the shifts in the first two groups, Si's 36 were 0.20 eV (10.8%) off; O's 12 were 0.50 eV (32.1%) off. As a test of the frozen core, HSE06's shifts between gas molecules were set against all-electron ΔSCF in PySCF: S 2p was, on average over 2 shifts, 0.52 eV (7%) too large; Si 2p was, on average over 5 shifts, 0.26 eV (12%) too large; O 1s was, on average over 15 shifts, 0.02 eV (1%) off. In r²SCAN, a cell of twice the area moved six shifts in three clean stacks by up to 0.04 eV (4% of a shift of 1 eV), and a 4 × 4 mesh of k-points by up to 0.01. A shift between two layers includes this model's interface dipole. Its error can only be judged from the band offsets, which have the functional's own error too. In our DFT code's HSE06 its barrier for holes from amorphous HfO₂ into amorphous SiO₂, as a mean over its interfaces, is 0.54 eV (53%) under the median of 2 laboratories' measurements. Over this study's defects the size checks average 0.02, 0.03 and 0.07 eV at charges 0, ±1 and ±2 (about 9, 3 and 6% of the initial-state changes), though far-reaching forms have none. At ±3 and ±4, where few have one, the correction for the defect's images averages 0.4 eV (25%). No higher charge has one, so those are the least sure. ", "notes": ["A hole and its periodic images can pull an empty level under the filled ones, and the lowest state then has electrons in that level, which sudden photoemission need not put there. Where that happened or was likely, or the run didn't settle, the value is instead that of the state which direct minimisation reaches from the ground state's orbitals, with no empty bands, of which VASP warns. That is so in r²SCAN and PBEsol for O212 in the clean stack, O247 in the clean stack and O142 in the clean stack."], "conventions": "A shift is positive where the binding energy is higher, and counts from a layer's mean line in the clean stack: Si 2p from that of the Si₀.₇₅Ge₀.₂₅ and O 1s from that of the amorphous SiO₂ between interfaces 1 and 2. A mean line is that of the layer's regular inner atoms, with their mean initial state and the mean screening of up to three of them. A shift's initial-state part is that of the core's Kohn–Sham level in the ground state, and its final-state part is the rest, which comes from how the hole is screened. Each binding energy is calculated as a difference from the same line in a gas, and put on an absolute scale by the measured S 2p₃/₂ at 170.2 eV in H₂S (as given in Jolly, Lawrence Berkeley Laboratory report LBL-2565, 1974), Si 2p at 107.3 eV in SiH₄ (as given in Ozaki, arXiv:1607.05544, 2016) and O 1s at 539.9 eV in H₂O (as given in Huang, J. Chem. Theory Comput., 20, 7990, 2024). A shift uses no measured value. The valence edge of Si₀.₇₅Ge₀.₂₅ is its bulk's, at the layer's middle in the clean stack, in each functional's own bands, and a crystal's includes spin–orbit coupling. Its distance from this cell's last filled level is our DFT code's, with r²SCAN's for PBEsol. A measurement from the Fermi level is higher by that level's height over the edge. An IAO charge is an atom's charge in our DFT code's intrinsic atomic orbitals, in HSE06, without the hole. Atoms keep their numbers in the clean stack. A depth counts from the plane that divides two layers, which an interface's own atoms can lie on either side of. Interface 1 is the upper (001) face of Si₀.₇₅Ge₀.₂₅ under SiO₂. Interface 2 is the first interface of SiO₂ with HfO₂. Interface 3 is the second interface of SiO₂ with HfO₂. Interface 4 is the lower (001) face of Si₀.₇₅Ge₀.₂₅ under SiO₂. Added atoms follow the last. A change is an atom's binding energy with the defect, less its own in the clean stack. Places in Å count from the defect's centre, with z across the layers. In the model of the images the defect is three Gaussian charges of either sign, at that centre and 4 Å above and below it, which add up to its own and are fitted to the far atoms' levels.", "mean_lines_of_the_clean_stack": [{"line": "Si 2p", "layer": "Si₀.₇₅Ge₀.₂₅", "inner_atoms": 48, "of_which_a_hole_counts_in_the_mean": 1, "shift_eV": "the zero", "Si 2p binding energy from the valence edge of Si₀.₇₅Ge₀.₂₅, eV": {"HSE06": 99.41, "r²SCAN": 99.54, "PBEsol": 99.83}, "standard_deviation_of_their_initial_state_shifts_in_PBEsol_eV": 0.08, "slope_of_the_layer's_initial_state_shifts_along_z_in_PBEsol_eV_per_nm": 0.04, "part of the line that is screening by the other layers, in the continuum model, eV": 0.02}, {"line": "Si 2p", "layer": "amorphous SiO₂ between interfaces 1 and 2", "inner_atoms": 9, "of_which_a_hole_counts_in_the_mean": 3, "shift_eV": {"HSE06": 3.74, "r²SCAN": 3.82, "PBEsol": 3.44}, "Si 2p binding energy from the valence edge of Si₀.₇₅Ge₀.₂₅, eV": {"HSE06": 103.14, "r²SCAN": 103.36, "PBEsol": 103.27}, "standard_deviation_of_their_initial_state_shifts_in_PBEsol_eV": 0.21, "slope_of_the_layer's_initial_state_shifts_along_z_in_PBEsol_eV_per_nm": -0.34, "part of the line that is screening by the other layers, in the continuum model, eV": -0.55}, {"line": "O 1s", "layer": "amorphous SiO₂ between interfaces 1 and 2", "inner_atoms": 14, "of_which_a_hole_counts_in_the_mean": 3, "shift_eV": "the zero", "O 1s binding energy from the valence edge of Si₀.₇₅Ge₀.₂₅, eV": {"HSE06": 532.23, "r²SCAN": 532.53, "PBEsol": 532.67}, "standard_deviation_of_their_initial_state_shifts_in_PBEsol_eV": 0.16, "slope_of_the_layer's_initial_state_shifts_along_z_in_PBEsol_eV_per_nm": -0.34, "part of the line that is screening by the other layers, in the continuum model, eV": -0.55}, {"line": "O 1s", "layer": "amorphous HfO₂", "inner_atoms": 27, "of_which_a_hole_counts_in_the_mean": 3, "shift_eV": {"HSE06": -1.34, "r²SCAN": -1.39, "PBEsol": -1.31}, "O 1s binding energy from the valence edge of Si₀.₇₅Ge₀.₂₅, eV": {"HSE06": 530.89, "r²SCAN": 531.14, "PBEsol": 531.36}, "standard_deviation_of_their_initial_state_shifts_in_PBEsol_eV": 0.23, "slope_of_the_layer's_initial_state_shifts_along_z_in_PBEsol_eV_per_nm": 0.02, "part of the line that is screening by the other layers, in the continuum model, eV": 0.01}, {"line": "Si 2p", "layer": "amorphous SiO₂ between interfaces 3 and 4", "inner_atoms": 8, "of_which_a_hole_counts_in_the_mean": 3, "shift_eV": {"HSE06": 3.93, "r²SCAN": 4.02, "PBEsol": 3.61}, "Si 2p binding energy from the valence edge of Si₀.₇₅Ge₀.₂₅, eV": {"HSE06": 103.34, "r²SCAN": 103.55, "PBEsol": 103.44}, "standard_deviation_of_their_initial_state_shifts_in_PBEsol_eV": 0.53, "slope_of_the_layer's_initial_state_shifts_along_z_in_PBEsol_eV_per_nm": -0.11, "part of the line that is screening by the other layers, in the continuum model, eV": -0.56}, {"line": "O 1s", "layer": "amorphous SiO₂ between interfaces 3 and 4", "inner_atoms": 16, "of_which_a_hole_counts_in_the_mean": 3, "shift_eV": {"HSE06": 0.05, "r²SCAN": 0.04, "PBEsol": 0.03}, "O 1s binding energy from the valence edge of Si₀.₇₅Ge₀.₂₅, eV": {"HSE06": 532.28, "r²SCAN": 532.57, "PBEsol": 532.7}, "standard_deviation_of_their_initial_state_shifts_in_PBEsol_eV": 0.33, "slope_of_the_layer's_initial_state_shifts_along_z_in_PBEsol_eV_per_nm": -0.11, "part of the line that is screening by the other layers, in the continuum model, eV": -0.55}], "the_same_atoms_in_the_clean_stack": [{"atom": "Si6", "place": "0.6 Å into the Si₀.₇₅Ge₀.₂₅ from interface 4", "bonds_angstrom": {"H116": 1.474, "Ge16": 2.358, "Ge9": 2.362, "Si5": 2.405}, "iao_charge": 0.11, "Si 2p shift, eV": {"HSE06": 0.0, "r²SCAN": 0.02, "PBEsol": -0.03}, "parts_of_PBEsol's_shift_eV": {"initial_state": -0.21, "final_state": 0.18}}, {"atom": "O276", "place": "2.8 Å into the amorphous SiO₂ from interface 4", "bonds_angstrom": {"Si131": 1.657, "Si243": 1.665}, "bond_angles_degrees": [165], "iao_charge": -0.89, "O 1s shift, eV": {"HSE06": 0.51, "r²SCAN": 0.5, "PBEsol": 0.47}, "parts_of_PBEsol's_shift_eV": {"initial_state": 0.72, "final_state": -0.25}}], "with_the_defect": [{"charge": "−1", "net_spin_moment_mu_B": 0, "Fermi levels at which our DFT code's HSE06 has it lowest of the charges that stayed at the defect, in eV over the valence edge of Si₀.₇₅Ge₀.₂₅ where that layer comes nearest, in a gap of 0.91 eV": [0.0, 0.91], "place": "0.2 Å into the Si₀.₇₅Ge₀.₂₅ from interface 4", "new_bonds_angstrom": {"Si6–S290": 2.11, "Si131–S290": 2.11}, "broken_bonds_angstrom": {"Si131–O258": 2.98}, "atoms_with_a_hole": [{"atom": "S290", "which": "added", "place": "0.6 Å into the amorphous SiO₂ from interface 4", "bonds_angstrom": {"Si131": 2.11, "Si6": 2.114}, "bond_angles_degrees": [101], "iao_charge": -0.41, "S 2p₃/₂ binding energy from the valence edge of Si₀.₇₅Ge₀.₂₅, eV": {"HSE06": 161.38, "r²SCAN": 161.61, "PBEsol": 161.82}}, {"atom": "Si6", "which": "bonded to the added S", "place": "0.9 Å into the Si₀.₇₅Ge₀.₂₅ from interface 4", "bonds_angstrom": {"S290": 2.114, "Ge9": 2.338, "Ge16": 2.34, "Si5": 2.421}, "iao_charge": 0.2, "Si 2p shift, eV": {"HSE06": 0.14, "r²SCAN": 0.16, "PBEsol": 0.12}, "parts_of_PBEsol's_shift_eV": {"initial_state": -0.01, "final_state": 0.13}, "change_eV": {"HSE06": 0.15, "r²SCAN": 0.14, "PBEsol": 0.15}, "parts_of_PBEsol's_change_eV": {"initial_state": 0.2, "final_state": -0.05}}, {"atom": "O276", "which": "3.3 Å from the defect's centre", "place": "2.8 Å into the amorphous SiO₂ from interface 3", "bonds_angstrom": {"Si243": 1.651, "Si131": 1.661}, "bond_angles_degrees": [144], "iao_charge": -0.9, "O 1s shift, eV": {"HSE06": -0.21, "r²SCAN": -0.21, "PBEsol": -0.23}, "parts_of_PBEsol's_shift_eV": {"initial_state": 0.2, "final_state": -0.43}, "change_eV": {"HSE06": -0.73, "r²SCAN": -0.71, "PBEsol": -0.7}, "parts_of_PBEsol's_change_eV": {"initial_state": -0.53, "final_state": -0.17}}], "near_atoms_angstrom": {"S290": [0.49, 0.59, -0.73], "Si6": [-0.49, -0.59, 0.73], "Si131": [-0.38, -0.18, -2.49], "Ge16": [-1.4, 1.23, 1.88], "Ge9": [1.35, -1.48, 1.87], "O161": [-1.66, -1.15, -2.36], "Si5": [-2.13, -2.36, 0.56], "O276": [0.97, -0.97, -3.04], "O213": [-1.04, 1.18, -3.09], "O111": [2.13, -2.55, -1.11], "O117": [-2.67, 2.12, -1.12], "Si243": [2.27, -1.87, -2.58], "O113": [3.15, 2.2, -1.18], "O115": [-2.57, -3.02, -0.88], "O180": [1.2, 3.31, -2.29], "Si21": [-2.78, -0.07, 3.23], "Si22": [0.12, -2.91, 3.25], "Si13": [-3.96, -1.36, 1.65], "Si203": [2.69, 2.78, -2.63]}, "PBEsol's initial-state changes of the near atoms' lines, with no hole, eV": {"Si6 2p": 0.2, "Si131 2p": -0.55, "Ge16 2p": -0.2, "Ge9 2p": -0.18, "O161 1s": -0.2, "Si5 2p": -0.09, "O276 1s": -0.53, "O213 1s": -0.4, "O111 1s": -0.19, "O117 1s": -0.11, "Si243 2p": -0.39, "O113 1s": -0.21, "O115 1s": -0.15, "O180 1s": -0.17, "Si21 2p": -0.18, "Si22 2p": -0.14, "Si13 2p": -0.1, "Si203 2p": -0.21}}], "agreement_of_the_functionals_on_the_changes": {"margin": 0.1, "all methods": {"on_each_atom's_sign": {"agree": 2, "disagree": 0}, "on_each_pair's_order": {"agree": 1, "disagree": 0}}, "r²SCAN against HSE06": {"on_each_atom's_sign": {"agree": 2, "disagree": 0}, "on_each_pair's_order": {"agree": 1, "disagree": 0}, "mean_difference": 0.005, "mean_absolute_difference_as_percent_of_the_mean_size": 3.4, "mean_absolute_difference_in_changes_between_atoms_as_percent_of_their_mean_size": 3.4}, "PBEsol against HSE06": {"on_each_atom's_sign": {"agree": 2, "disagree": 0}, "on_each_pair's_order": {"agree": 1, "disagree": 0}, "mean_difference": 0.015, "mean_absolute_difference_as_percent_of_the_mean_size": 3.4, "mean_absolute_difference_in_changes_between_atoms_as_percent_of_their_mean_size": 3.4}}, "median minutes for one hole on 32 CPUs, with each functional starting from the last one's orbitals": {"PBEsol": 14.6, "r²SCAN": 12.4, "HSE06": 77.1}, "run_times": ["single points of the ground state in VASP, in PBEsol, then r²SCAN, then HSE06, 2 runs (289 atoms): 5,301 to 9,499 s each on 32 vCPUs (AMD EPYC, Intel Xeon).", "single points with a core hole in VASP, in PBEsol, then r²SCAN, then HSE06, 21 runs (289 atoms): 3,864 to 14,566 s each on 32 vCPUs (AMD EPYC, Intel Xeon).", "single points with a core hole and no empty bands in VASP, from PBEsol's ground state, in PBEsol, then r²SCAN, 3 runs (289 atoms): 1,570 to 3,064 s each on 32 vCPUs (AMD EPYC, Intel Xeon)."]}